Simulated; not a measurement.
{"formula": "K3Cu3Th2S7", "space_group": "Cmcm", "property": "relaxed structure and ground state", "method": {"name": "PBE0", "program": "dft", "in_general": "The crystal is relaxed with density functional theory in a plane-wave PAW code, using PBE0, a hybrid functional with a quarter of exact exchange, with spin. DFT starts from a learned potential's guess (PET-MAD or PET-OMat) where that lies near the starting structure, and from the starting structure too where the guess goes far. A few collinear magnetic orders are tried wherever a moment survives, and the relaxation keeps the starting symmetry unless such an order lowers it. All this is at 0 K, for perfectly ordered crystals, without zero-point energy, spin–orbit coupling, a Hubbard U or long-range dispersion forces. Here r²SCAN relaxes each crystal first and searches its magnetic orders. PBE0 then relaxes it again on a coarser k-mesh, and its energy is corrected to the usual mesh by the change that r²SCAN shows between the two. In HSE06, where we tested it, that leaves an error of about 2 meV per atom in an insulator, and up to 20 in a metal. Where both functionals give a crystal no moments and a gap of over 0.15 eV, and r²SCAN shows that the coarser mesh displaces its structure, that is corrected in the same way.", "caveats": ["Here k is in the reciprocal axes of the conventional cell. PBE0 is meant for wide gaps. In our tests, those that it put under 5 eV were 0.5 eV too wide on average, though ZnO's and AgCl's were a little too narrow.", "Its structure was published in Pbcn, which lies within 0.1 Å of Cmcm, the group used here."]}, "notes": ["Thorium has no stable isotope, so this crystal is radioactive."], "structure": {"cell": {"a": 4.074, "b": 14.295, "c": 24.699}, "sites": [["K", "4c", 0, 0.0688, 0.25], ["K", "8f", 0, 0.4524, 0.5627], ["Cu", "4c", 0, 0.3401, 0.25], ["Cu", "8f", 0, 0.2631, 0.0374], ["Th", "8f", 0, 0.191, 0.6419], ["S", "4c", 0, 0.7485, 0.25], ["S", "8f", 0, 0.1426, 0.5329], ["S", "8f", 0, 0.1831, 0.121], ["S", "8f", 0, 0.4322, 0.1718]], "relaxed_in": "PBE0", "starting_structure": "a calculated one from the Materials Project", "before_relaxation": {"space_group": "Cmcm", "cell": {"a": 4.068, "b": 14.262, "c": 24.76}, "sites": [["K", "4c", 0, 0.0692, 0.25], ["K", "8f", 0, 0.4539, 0.5622], ["Cu", "4c", 0, 0.3406, 0.25], ["Cu", "8f", 0, 0.2633, 0.0376], ["Th", "8f", 0, 0.1908, 0.6419], ["S", "4c", 0, 0.7488, 0.25], ["S", "8f", 0, 0.1426, 0.5326], ["S", "8f", 0, 0.1825, 0.12], ["S", "8f", 0, 0.4334, 0.1726]]}}, "values": {"volume_Å3_per_atom": 23.98, "density_g_per_cm3": 4.6, "formation_energy_eV_per_atom": -1.521, "band_gap_eV": 3.14, "least_direct_gap_eV": 3.14, "magnetic_order": "none"}, "measured": ["Measured at an unlisted temperature, in space group Pbcn: a = 4.051 Å, b = 14.023 Å and c = 24.633 Å (Selby et al., Inorganic Chemistry, 2005; COD 4309517). The relaxed volume is 2.8% larger. The relaxed crystal is more symmetric than the measured one: its cell's shape differs by strains of up to 1.0%, and its atoms are displaced by up to 0.06 Å. The measured crystal has twice as many atoms in its primitive cell."], "notes_on_the_results": {"notes": ["Relaxed K₃Cu₃Th₂S₇: space group Cmcm, 30 atoms in the primitive cell, 23.98 Å³ per atom, 4.60 g/cm³", "Neighbours: K1 has 8 S (2 at 3.28, 4 at 3.42 and 2 at 3.58 Å). K2 has 7 S (3 at 3.16, 2 at 3.40 and 2 at 3.48 Å) and 1 K at 3.38 Å. Cu1 has 4 S (2 at 2.34 and 2 at 2.42 Å) and 4 Th at 3.39 Å [CuS₄ tetrahedron, angles 108 to 115°]. Cu2 has 4 S (1 at 2.36, 1 at 2.44 and 2 at 2.45 Å), 2 Cu at 2.77 Å and 2 Th at 3.35 Å [CuS₄ tetrahedron, angles 106 to 113°]. Th has 6 S at 2.77 to 2.81 Å and 4 Cu (2 at 3.35 and 2 at 3.39 Å) [ThS₆ octahedron, angles 86 to 96°]. S1 has 2 Cu at 2.42 Å (115° apart), 2 Th at 2.81 Å and 2 K at 3.28 Å. S2 has 3 Cu (1 at 2.44 and 2 at 2.45 Å), 1 Th at 2.78 Å and 4 K (2 at 3.40 and 2 at 3.48 Å). S3 has 1 Cu at 2.36 Å, 2 Th at 2.77 Å and 3 K (2 at 3.16 and 1 at 3.58 Å). S4 has 1 Cu at 2.34 Å, 2 Th at 2.79 Å and 3 K (1 at 3.16 and 2 at 3.42 Å). The shortest K–Cu distance is 3.66 Å.", "Formation energy: −1.521 eV per atom, from bcc K (space group Im-3m), fcc Cu (space group Fm-3m), fcc Th (space group Fm-3m) and orthorhombic S₈ (space group Fddd).", "Magnetism: no moments.", "r²SCAN had relaxed the crystal to 23.67 Å³ per atom.", "Band gap (PBE0): 3.14 eV, direct, at the zone-boundary point k = (0, 1, 0). On this structure r²SCAN's gap is 1.69 eV, and direct. Here k is in the reciprocal axes of the conventional cell. PBE0 is meant for wide gaps. In our tests, those that it put under 5 eV were 0.5 eV too wide on average, though ZnO's and AgCl's were a little too narrow."]}, "run_times": {"this_calculation": ["The learned potential PET-MAD, first guess at the structure, which DFT may not use (30 atoms): 20 s on 4 vCPUs (AMD EPYC).", "r²SCAN single point, 3 runs (30 atoms): from 13 s (20 k-points, spin-polarised) to 14 s (54 k-points) on 16 vCPUs (AMD EPYC), summing to 40 s.", "r²SCAN single point (30 atoms, 12 k-points): 13 s on 4 vCPUs (AMD EPYC).", "r²SCAN relaxation (30 atoms, 20 k-points, 5 steps): 17 s on 16 vCPUs (AMD EPYC).", "PBE0 relaxation (30 atoms, 12 k-points, 5 steps): 1.9 min on 32 vCPUs (AMD EPYC).", "r²SCAN single point with band energies, 3 runs (30 atoms, 20 k-points): from 11 s (bands at 7 k-points) to 21 s (bands at 44 k-points) on 16 vCPUs, summing to 48 s.", "PBE0 single point (30 atoms, 20 k-points): 58 s on 32 vCPUs (Intel Xeon).", "Together these used 2.0 vCPU-hours."]}}